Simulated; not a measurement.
{"title": "Ligand exchange on a hydrogen-ended face, on Si(111), with one H on each top Si atom: SiH(NMe₂)₃ binds at Si–H and loses NMe₂ as HNMe₂", "sort": "ligand exchange on a hydrogen-ended face", "process": "Steps of this sort occur in a precursor's half-cycle of atomic layer deposition. These molecules and this surface are one of many combinations that were calculated for comparison, and need not be a working process.", "equation": "Si–H* + SiH(NMe₂)₃ → Si–SiH(NMe₂)₂* + HNMe₂", "notation": "A star marks what is bound to the surface. NMe₂ is dimethylamido.", "surface": "Si(111), with one H on each top Si atom", "molecules": ["SiH(NMe₂)₃, tris(dimethylamino)silane (3DMAS)", "HNMe₂, dimethylamine"], "series": [{"series": "on several surfaces: SiH(NMe₂)₃ binds at X–H and loses NMe₂ as HNMe₂", "what_changes": "the surface", "here": "Si(111), with one H on each top Si atom"}, {"series": "on Si(111), with one H on each top Si atom: a precursor of Si binds at Si–H and loses NMe₂ as HNMe₂", "what_changes": "the rest of the precursor", "here": "SiH(NMe₂)₃"}], "method": {"slab": "The slab was cut from the bulk crystal, with 3 bilayers and an H-capped back. The lowest bilayer and its H are held. The cell has r²SCAN+rVV10's own lattice constants. For this record DFT relaxed all but the 27 held atoms of the slab's 72 (Si₅₄H₁₈), in a periodic cell of 11.53 by 11.53 Å at 120° (1.15 nm²) that is 30 Å high. Any DFT that went into making the slab beforehand, as for its lattice constants, was done in our DFT code, another plane-wave PAW code.", "dft": "Plane-wave PAW DFT in VASP 6.6.1, with a cutoff of 500 eV, a 2×2 mesh of k-points shifted from Γ by 0.5 and 0.5 of a step, Gaussian smearing of 0.01 eV and a dipole correction. Each gas is one molecule in a box, at the same cutoff. The PAW datasets are VASP's C_GW_new, H_GW, N_GW_new and Si, whose projectors are applied in real space on slabs. Structures were converged on r²SCAN+rVV10's own forces, to 0.03 eV/Å unless a doubt says otherwise, by our optimiser, in which a learned potential only chooses the next point. Each energy is then a single point from a fresh start, with its total moment held at a whole number. Where a closed shell on a slab had orbitals that polarise easily, or a narrow gap, a start with opposed moments was tried too, and a triplet if that won, if the gap was narrow or, in r²SCAN+rVV10, if one atom had filled and empty levels close together. A molecule with a small gap was tried at other total moments. Other methods began from r²SCAN+rVV10's moments, and on a slab kept an open shell's total. The lowest state is given, and that search can miss a lower one. The values in HSE06-D3(BJ), rev-vdW-DF2 and RPBE are such single points on r²SCAN+rVV10's structures, and not those methods' own minima or saddles. RPBE has no dispersion term, so can put a state that dispersion binds, as it does a large adsorbed molecule, far too high. Short launches in RPBE start each run, seed its spins, and print the charges of r²SCAN+rVV10's orbitals, which they then hold still. Their energies and forces, of which VASP can warn, aren't used.", "search": "Paths were searched with the potential PET-MAD (PET-MAD-S 1.6, learned from r²SCAN without spin), with D3(BJ) added. From 2 choices of reacting atoms it relaxed 224 poses with the bonds half made, tried to climb from 34 of them to saddles, and drove the bonds from 52 other starts, and found 4 paths, repeats included. A second learned potential made 146 further searches for saddles and relaxed 200 poses of the adsorbed gas. The path that is given began as the second potential's proposal. 6 of the lowest paths were then tried in DFT. The record gives one that runs downhill from the gas if there is one, and otherwise the lowest, preferring those without side reactions. Each saddle has a negative curvature in DFT, and was followed down on both sides. A lower path, or another reaction altogether, may exist. Any barrier between the gas and the path's start wasn't searched for in DFT.", "clusters": "A value “on a cluster” is the slab's in HSE06-D3(BJ), plus the named method's less HSE06-D3(BJ)'s on C6H29N3Si5, which is cut from each structure around the reacting atoms, with H on its 9 cut bonds. A gas is its own cluster. Those runs are PySCF's, all-electron and scalar-relativistic (X2C), with density fitting and no counterpoise correction. The functionals are in x2c-TZVPPall with added diffuse functions, and the VV10 and rVV10 terms are evaluated on densities that were converged without them. Whatever the cluster leaves out, such as most of a molecule's binding by dispersion, stays the hybrid's. As a test of the cut, the change from r²SCAN+rVV10 to HSE06-D3(BJ) in the reaction energy differs by 0.12 eV between cluster and slab, or 41% of that value. In six other cases, ωB97M-V's values on a cluster lay a mean 0.07 eV (6%) from its values on the whole slab in our DFT code, mostly binding more, and 0.19 eV (25%) for one adsorption.", "zero_point_terms": "They are harmonic, from the vibrations of 18 atoms at and around the reacting bonds, with all the others held. Each is for r²SCAN+rVV10's own states, and needn't suit a method whose value is between others. None is given for a value whose free molecule isn't wholly among those atoms. DFT's are from central differences of 0.03 Å, which soften the turning of an X–H, so that a free H₂'s or HF's reads up to about 200i cm⁻¹. "}, "known_errors": ["This sort of step hasn't been checked against measurements. Where 17 of our saddles' energies from the gas were set against experiments, mostly for small molecules on silicon and metals, r²SCAN+rVV10 was off by 0.38 eV on average (70% of their mean size), and too low in 16. On the same structures the error was 0.30 eV (55%) in rev-vdW-DF2, 0.28 eV (51%) in RPBE. These checks, and any counts of repeated searches, are from calculations in our DFT code, another code. On our DFT code's structures for 81 cases, VASP's barriers and energies differed from that code's by a mean 0.016 eV in r²SCAN+rVV10 (1.4% of their mean size), by 0.009 eV or less in HSE06-D3(BJ) and RPBE (under 1%), and by 0.031 eV in rev-vdW-DF2 (3%). In the 38 quickest of 64 cases that were repeated whole, r²SCAN+rVV10's values differed by a median 0.013 eV (1%). But three of those searches ended with another path or site, and had values up to fourfold, or 1.5 eV, apart.", "In 97 random steps of this kind, searched with one potential, a second search with twice the tries found a path more than 0.1 eV lower, or one with no barrier, in 16, where barriers averaged 0.9 eV. Three slower ones hadn't ended, and neither search can find a mechanism that wasn't among its routes.", "In our DFT code, a finer k-mesh moved barriers and reaction energies by under 0.01 eV on average (under 1%), and by 0.17 eV at most.", "Energies are electronic ones, extrapolated to no smearing, with no zero-point, thermal or entropy terms and no spin–orbit coupling. They hold for this slab and coverage, and the slab's size wasn't varied for this case."], "doubts": ["Some of these results are doubtful; see the notes after them."], "reacting_bonds": {"site_and_mechanism": "at a SiH bonded to three Si, with that group's own hydrogen", "bonds_to_form": ["H67–N76", "Si73–Si49"], "bonds_to_break": ["Si49–H67"], "bonds_free_to_break_or_stay": ["Si73–N76"]}, "outcome": "One saddle was found on the path.", "values": [{"quantity": "barrier, for a part of the step", "definition": "The energy of the saddle less that of the adsorbed complex. The path itself starts 0.06 eV above the latter, and no barrier between those two was calculated.", "eV": {"r²SCAN+rVV10": 1.32, "HSE06-D3(BJ)": 1.28, "rev-vdW-DF2": 1.2, "RPBE": 1.75, "ωB97M-V on a cluster": 1.46}, "agreement": "The slab's 3 methods with dispersion span 0.12 eV, or 9% of r²SCAN+rVV10's value.", "zero_point_term_to_add_eV": {"r²SCAN+rVV10": 0.11}}, {"quantity": "saddle's energy from the gas, for a part of the step", "definition": "The energy of the saddle less that of the reactants apart. It's negative where the saddle lies below the gas's level.", "eV": {"r²SCAN+rVV10": 0.81, "HSE06-D3(BJ)": 0.62, "rev-vdW-DF2": 0.66, "RPBE": 2.2, "ωB97M-V on a cluster": 0.83}, "agreement": "The slab's 3 methods with dispersion agree on the sign, and span 0.19 eV, or 23% of r²SCAN+rVV10's value. RPBE, without dispersion, has the same sign as r²SCAN+rVV10."}, {"quantity": "reverse barrier, for a part of the step", "definition": "The energy of the saddle less that of the path's end.", "eV": {"r²SCAN+rVV10": 0.92, "HSE06-D3(BJ)": 1.04, "rev-vdW-DF2": 0.92, "RPBE": 1.29, "ωB97M-V on a cluster": 0.99}, "agreement": "The slab's 3 methods with dispersion span 0.12 eV, or 13% of r²SCAN+rVV10's value.", "zero_point_term_to_add_eV": {"r²SCAN+rVV10": 0.02}}, {"quantity": "largest rise", "definition": "Each method's own largest rise from one state to a later one, between the reactants and the products, among the states that it calculated. In r²SCAN+rVV10 it's from the adsorbed complex to the saddle.", "eV": {"r²SCAN+rVV10": 1.32, "HSE06-D3(BJ)": 1.28, "rev-vdW-DF2": 1.2, "RPBE": 2.2, "ωB97M-V on a cluster": 1.46}, "agreement": "The slab's 3 methods with dispersion span 0.12 eV, or 9% of r²SCAN+rVV10's value.", "zero_point_term_to_add_eV": {"r²SCAN+rVV10": 0.11}}, {"quantity": "adsorption energy", "definition": "The energy of the adsorbed complex less that of the reactants apart. It's negative where the gas binds, before it reacts. Only places near the reacting sites were searched.", "eV": {"r²SCAN+rVV10": -0.51, "HSE06-D3(BJ)": -0.66, "rev-vdW-DF2": -0.54, "RPBE": 0.45, "ωB97M-V on a cluster": -0.63}, "agreement": "The slab's 3 methods with dispersion agree on the sign, and span 0.15 eV, or 29% of r²SCAN+rVV10's value. RPBE, without dispersion, has the opposite sign to r²SCAN+rVV10."}, {"quantity": "reaction energy", "definition": "The energy of the products apart less that of the reactants apart. It's negative where the step releases energy. The surface after was relaxed from this path's end, and may not be in its lowest form.", "eV": {"r²SCAN+rVV10": 0.3, "HSE06-D3(BJ)": 0.01, "rev-vdW-DF2": 0.17, "RPBE": 0.77, "ωB97M-V on a cluster": 0.26}, "agreement": "The slab's 3 methods with dispersion agree on the sign, and span 0.29 eV, or 97% of r²SCAN+rVV10's value. RPBE, without dispersion, has the same sign as r²SCAN+rVV10."}, {"quantity": "reaction energy before anything leaves", "definition": "The energy of the path's end less that of the reactants apart.", "eV": {"r²SCAN+rVV10": -0.11, "HSE06-D3(BJ)": -0.42, "rev-vdW-DF2": -0.25, "RPBE": 0.92, "ωB97M-V on a cluster": -0.16}, "agreement": "The slab's 3 methods with dispersion agree on the sign, and span 0.31 eV, or 282% of r²SCAN+rVV10's value. RPBE, without dispersion, has the opposite sign to r²SCAN+rVV10."}, {"quantity": "desorption energy of what leaves", "definition": "The energy of the products apart less that of the path's end. It includes the surface's relaxation afterwards, and no barrier to it was searched for.", "eV": {"r²SCAN+rVV10": 0.41, "HSE06-D3(BJ)": 0.43, "rev-vdW-DF2": 0.42, "RPBE": -0.15, "ωB97M-V on a cluster": 0.42}, "agreement": "The slab's 3 methods with dispersion agree on the sign, and span 0.02 eV, or 5% of r²SCAN+rVV10's value. RPBE, without dispersion, has the opposite sign to r²SCAN+rVV10.", "zero_point_term_to_add_eV": {"r²SCAN+rVV10": -0.03}}], "notes": ["Where two minima follow each other on the path, the saddle between them wasn't located. They can differ in conformation or in bonding.", "A separate search over sites and conformers found no product of this equation alone that lies more than 0.05 eV below this path's.", "No rate is given, since the barrier or the vibrations that were calculated don't support one.", "HSE06-D3(BJ)'s exact exchange is on VASP's coarser grid (PRECFOCK = Fast). "], "states": {"about": "All of these are r²SCAN+rVV10's, unless a key names another method. An atom's number is its place in the cell, and a bonded neighbour is any atom within about 1.3 times the sum of the covalent radii, which at a saddle can be a mere contact. Energies count from the surface before the step, with any arriving gas far away. An imaginary wavenumber is from DFT's curvature along a direction that the optimiser's model gave, so its size is roughly a lower limit. Stiff vibrations are the harmonic ones above 1300 cm⁻¹, of the atoms around the reacting bonds alone. A slab's gap and edges are those of the whole thin slab at its k-points, surface states and underside included, so they aren't the material's own. Those points omit Γ, so they can overstate even the slab's gap, and serve only to compare states. Where a molecule has no bound empty level, its LUMO is a state of its box. The dipole is the whole cell's, and is positive where its positive end is on top. Bader's charges are left out where their basins were doubtful, and on a slab with covalent bonds between like atoms, where their signs can mislead. Hirshfeld's are on another scale, and are usually several times smaller. ", "in_order": [{"state": "the surface before the step", "is": "a minimum", "lengths_Å": {"Si49–H67": 1.5}, "stiff_vibrations_per_cm": [2141], "bonded_neighbours_Å": {"Si49": "H67 1.50, Si40 2.35, Si37 2.35, Si39 2.35", "H67": "Si49 1.50"}, "hirshfeld_charges_e": {"Si49": 0.06, "H67": -0.07}, "gap_eV": {"r²SCAN+rVV10": 1.43, "HSE06-D3(BJ)": 1.85}, "band_edges_from_the_vacuum_eV": {"r²SCAN+rVV10": {"highest_filled": -5.05, "lowest_empty": -3.62}, "HSE06-D3(BJ)": {"highest_filled": -5.28, "lowest_empty": -3.43}}, "dipole_e_Å": 0.0}, {"state": "the arriving gas", "is": "a molecule of SiC₆H₁₉N₃", "lengths_Å": {"Si73–N76": 1.71}, "bonded_neighbours_Å": {"Si73": "H74 1.49, N76 1.71, N94 1.72, N85 1.72", "N76": "C77 1.45, C75 1.45, Si73 1.71"}, "hirshfeld_charges_e": {"Si73": 0.41, "N76": -0.18}, "homo_lumo_gap_eV": {"r²SCAN+rVV10": 4.68, "HSE06-D3(BJ)": 5.06}}, {"state": "the adsorbed complex", "is": "a minimum off the path, the lowest that was found with the gas whole, which may lie at another site", "energy_eV": -0.51, "lengths_Å": {"Si73–N76": 1.72, "Si73–H66": 3.05, "Si73–H67": 3.07}, "bonded_neighbours_Å": {"H66": "Si48 1.49", "H67": "Si49 1.49", "Si73": "H74 1.48, N85 1.72, N94 1.72, N76 1.72", "N76": "C75 1.45, C77 1.45, Si73 1.72"}, "hirshfeld_charges_e": {"H66": -0.06, "H67": -0.06, "Si73": 0.4, "N76": -0.18}, "gap_eV": {"r²SCAN+rVV10": 1.42, "HSE06-D3(BJ)": 1.85}, "dipole_e_Å": 0.21}, {"state": "the path's start", "is": "a minimum", "energy_eV": -0.45, "lengths_Å": {"H67–N76": 2.72, "Si73–Si49": 4.36, "Si49–H67": 1.49, "Si73–N76": 1.72}}, {"state": "intermediate 1", "is": "a minimum", "energy_eV": 0.56, "lengths_Å": {"H67–N76": 1.03, "Si73–Si49": 2.88, "Si49–H67": 2.7, "Si73–N76": 1.94}}, {"state": "the saddle", "is": "a saddle", "energy_eV": 0.81, "lengths_Å": {"H67–N76": 1.02, "Si73–Si49": 2.5, "Si49–H67": 2.75, "Si73–N76": 2.34}, "angles_deg": {"Si49–H67–N76": 115, "Si73–N76–H67": 95, "H67–Si49–Si73": 60, "N76–Si73–Si49": 86}, "bonded_neighbours_Å": {"Si49": "Si40 2.36, Si39 2.37, Si37 2.37, Si73 2.50", "H67": "N76 1.02", "Si73": "H74 1.51, N85 1.73, N94 1.75, N76 2.34, Si49 2.50", "N76": "H67 1.02, C77 1.47, C75 1.47, Si73 2.34"}, "hirshfeld_charges_e": {"Si49": -0.02, "H67": 0.09, "Si73": 0.32, "N76": -0.08}, "gap_eV": {"r²SCAN+rVV10": 1.43, "HSE06-D3(BJ)": 1.85}, "dipole_e_Å": 0.64}, {"state": "the path's end", "is": "a minimum", "energy_eV": -0.11, "lengths_Å": {"H67–N76": 1.02, "Si73–Si49": 2.37, "Si49–H67": 5.03, "Si73–N76": 5.2}, "bonded_neighbours_Å": {"Si49": "Si39 2.36, Si40 2.36, Si37 2.36, Si73 2.37", "H67": "N76 1.02", "Si73": "H74 1.48, N94 1.72, N85 1.72, Si49 2.37", "N76": "H67 1.02, C77 1.45, C75 1.45"}, "hirshfeld_charges_e": {"Si49": 0.0, "H67": 0.08, "Si73": 0.32, "N76": -0.15}, "gap_eV": {"r²SCAN+rVV10": 1.43, "HSE06-D3(BJ)": 1.85}, "dipole_e_Å": 0.3}, {"state": "the surface after the step", "is": "a minimum", "lengths_Å": {"Si73–Si49": 2.36}, "stiff_vibrations_per_cm": [2221], "bonded_neighbours_Å": {"Si49": "Si40 2.35, Si37 2.35, Si39 2.36, Si73 2.36", "Si73": "H74 1.48, N85 1.72, N94 1.72, Si49 2.36"}, "hirshfeld_charges_e": {"Si49": 0.0, "Si73": 0.31}, "gap_eV": {"r²SCAN+rVV10": 1.43, "HSE06-D3(BJ)": 1.85}, "band_edges_from_the_vacuum_eV": {"r²SCAN+rVV10": {"highest_filled": -4.52, "lowest_empty": -3.09}, "HSE06-D3(BJ)": {"highest_filled": -4.77, "lowest_empty": -2.92}}, "dipole_e_Å": 0.35}, {"state": "the leaving gas", "is": "a molecule of C₂H₇N", "lengths_Å": {"H67–N76": 1.01}, "bonded_neighbours_Å": {"H67": "N76 1.01", "N76": "H67 1.01, C77 1.45, C75 1.45"}, "hirshfeld_charges_e": {"H67": 0.1, "N76": -0.17}, "homo_lumo_gap_eV": {"r²SCAN+rVV10": 5.13, "HSE06-D3(BJ)": 5.61}}]}, "structures": {"about": "Positions in Å of the reacting groups and the atoms that hold them, with the vacuum along +z. The slab is periodic in its plane, so two bonded atoms may be printed a cell apart. The minima and saddles are r²SCAN+rVV10's.", "the path's start": "Si37 5.77 5.56 13.79; Si39 7.68 2.22 13.77; Si40 9.62 5.55 13.76; Si49 7.70 4.44 14.53; H67 7.74 4.43 16.02; Si73 6.51 5.52 18.58; H74 6.60 6.27 17.31; C75 8.72 3.87 18.96; N76 7.31 4.00 18.67; C77 6.75 2.78 18.14; H78 8.90 3.09 19.71; H79 9.12 4.82 19.33; H80 9.29 3.60 18.05; H81 5.72 2.93 17.81; H82 6.76 1.97 18.88; H83 7.33 2.42 17.27; C84 3.85 6.14 18.29; N85 4.83 5.18 18.75; C86 4.30 4.29 19.77; H87 4.27 6.77 17.51; H88 3.49 6.79 19.10; H89 2.97 5.63 17.87; H90 3.90 4.85 20.63; H91 5.08 3.62 20.14; H92 3.48 3.68 19.36; C93 7.45 6.21 21.10; N94 7.29 6.56 19.70; C95 7.53 7.96 19.43; H96 7.27 5.13 21.24; H97 6.74 6.75 21.74; H98 8.46 6.43 21.45; H99 8.55 8.25 19.72; H100 7.40 8.17 18.37; H101 6.83 8.61 19.99", "the saddle": "Si37 5.81 5.54 13.84; Si39 7.69 2.26 13.83; Si40 9.57 5.52 13.78; Si49 7.70 4.44 14.75; H67 9.53 3.65 16.65; Si73 7.58 5.38 17.07; H74 7.41 6.60 16.20; C75 10.44 4.34 18.32; N76 9.25 3.83 17.61; C77 8.82 2.54 18.19; H78 10.24 4.35 19.39; H79 10.65 5.36 17.99; H80 11.31 3.71 18.13; H81 8.09 2.07 17.54; H82 8.37 2.72 19.17; H83 9.67 1.86 18.31; C84 5.70 3.30 17.54; N85 6.13 4.67 17.67; C86 5.26 5.44 18.55; H87 6.28 2.80 16.77; H88 4.65 3.23 17.26; H89 5.83 2.74 18.48; H90 4.23 5.43 18.17; H91 5.60 6.47 18.62; H92 5.24 5.02 19.57; C93 8.18 5.88 19.76; N94 8.17 6.35 18.40; C95 8.31 7.79 18.34; H96 8.00 4.80 19.80; H97 7.39 6.36 20.35; H98 9.13 6.09 20.27; H99 9.31 8.12 18.64; H100 8.13 8.15 17.33; H101 7.58 8.28 19.01", "the path's end": "Si37 5.78 5.53 13.78; Si39 7.69 2.23 13.81; Si40 9.59 5.53 13.78; Si49 7.69 4.44 14.64; H67 7.72 -0.08 16.85; Si73 7.68 5.06 16.92; H74 7.69 6.54 16.88; C75 8.93 -0.71 18.35; N76 7.72 -0.05 17.87; C77 6.52 -0.71 18.36; H78 8.98 -0.60 19.44; H79 9.81 -0.23 17.92; H80 8.97 -1.79 18.12; H81 5.63 -0.24 17.92; H82 6.47 -0.60 19.45; H83 6.49 -1.79 18.13; C84 5.84 3.27 17.96; N85 6.20 4.64 17.67; C86 5.36 5.60 18.37; H87 6.50 2.57 17.44; H88 4.80 3.05 17.66; H89 5.92 3.05 19.04; H90 4.31 5.49 18.07; H91 5.67 6.62 18.13; H92 5.41 5.47 19.46; C93 9.49 3.24 17.97; N94 9.15 4.62 17.69; C95 9.96 5.56 18.44; H96 8.84 2.55 17.41; H97 9.37 3.00 19.03; H98 10.53 3.02 17.68; H99 11.03 5.44 18.18; H100 9.68 6.59 18.20; H101 9.87 5.41 19.53"}, "notes_on_the_results": {"doubts": ["Si49–H67 parted between the path's start and intermediate 1, where no saddle was located, so the saddles given are those of other parts of the step.", "Intermediate 1 lies 1.01 eV above the path's start. No path up to it was converged, so a higher saddle may lie there."]}, "run_times": ["search for the step's paths with the learned potential PET-MAD and D3(BJ) (101 atoms): 9,133 s on 16 vCPUs (AMD EPYC).", "first guesses at the step's saddles with the learned potential PET-MAD and D3(BJ) (101 atoms): 445 s on 16 vCPUs (AMD EPYC).", "searches for saddles and their ends with a learned potential, and not DFT, 3 runs (101 atoms): 20 to 283 s each on one shared H100.", "relaxations with a learned potential, and not DFT, 2 runs (91 to 101 atoms): 19 to 25 s each on one shared H100.", "checks of the proposed structures with the learned potential PET-MAD and D3(BJ), 2 runs (101 atoms): 72 to 119 s each on 8 vCPUs (AMD EPYC, Intel Xeon).", "search for the lowest product with the learned potential PET-MAD and D3(BJ) (101 atoms): 449 s on 16 vCPUs (AMD EPYC).", "single points of a molecule or a capped cluster in HSE06-D3(BJ), ωB97M-V, r²SCAN+rVV10, in a triple-zeta basis, in PySCF, 3 runs (10 to 29 atoms): 36 to 279 s each on 8 vCPUs (AMD EPYC).", "single points of a molecule or a capped cluster in HSE06-D3(BJ), ωB97M-V, r²SCAN+rVV10, in a triple-zeta basis, in PySCF, 4 runs (33 to 43 atoms): 228 to 516 s each on 16 vCPUs (AMD EPYC, Intel Xeon)."]}